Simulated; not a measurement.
{"formula": "ZnTiN2", "space_group": "P3m1", "property": "Raman spectrum", "method": {"name": "harmonic modes at Γ, from force constants, Born charges and Raman tensors by perturbation theory in r²SCAN, with Placzek's formula for a powder's areas at 532 nm and 300 K, off resonance", "program": "The DFT code, with our own scripts for the modes, their symmetries and their areas", "known_error": "In our tests on 40 insulators, half of 110 measured Raman lines were met within 1.4%, and nine in ten within 7%; the line of largest area was the one that is measured strongest in 8 of 10 crystals (whose spectra we took from memory), and no efficiency was set against a measured one."}, "notes": ["Strongest means of largest area. Widths aren't calculated, and a narrow line may stand taller.", "Only a few kinds of bond are examined in naming a mode's motion, so it may also stretch others.", "Stability away from Γ wasn't calculated.", "The remaining notes are on the crystal's structure and ground state.", "The gap in r²SCAN is typically 20 to 30% too narrow, by our tests."], "caution": "Some of these results are doubtful; see the notes after them.", "values": {"lines_allowed_by_symmetry": 6, "strongest_line_cm-1": 64, "strongest_line_percent_of_area": 62, "strongest_line_efficiency_1e-9_per_cm_per_sr": 6900, "total_efficiency_1e-9_per_cm_per_sr": 11000, "lines": [{"frequency_cm-1": 64, "symmetry": "E", "area_percent_of_strongest": 100, "kinetic_energy_and_motion": "Ti 61%, Zn 33%"}, {"frequency_cm-1": 246, "symmetry": "E", "area_percent_of_strongest": 11, "kinetic_energy_and_motion": "N 78%, Zn 20%; stretches Ti–N and Zn–N"}, {"frequency_cm-1": 349, "symmetry": "A1", "area_percent_of_strongest": 3, "kinetic_energy_and_motion": "Zn 52%, Ti 38%"}, {"frequency_cm-1": 481, "symmetry": "E", "area_percent_of_strongest": 25, "kinetic_energy_and_motion": "N 96%; stretches Ti–N"}, {"frequency_cm-1": 497, "symmetry": "A1", "area_percent_of_strongest": 7, "kinetic_energy_and_motion": "N 73%, Ti 27%; stretches Ti–N"}, {"frequency_cm-1": 712, "symmetry": "A1", "area_percent_of_strongest": 17, "kinetic_energy_and_motion": "N 98%; stretches Zn–N and Ti–N"}], "optical_modes_by_where_symmetry_allows_them": {"Raman and infrared": "3A1 + 3E"}, "mean_electronic_permittivity": 10.74}, "structure": {"cell": {"a": 3.065, "c": 5.201}, "sites": [["Zn", "1a", 0, 0, 0], ["Ti", "1b", "1/3", "2/3", 0.4513], ["N", "1a", 0, 0, 0.6289], ["N", "1c", "2/3", "1/3", 0.205]], "relaxed_in": "r²SCAN", "starting_structure": "a calculated one from the Alexandria database"}, "ground_state": {"method": "r²SCAN", "program": "dft", "energy_above_hull_meV_per_atom": 44, "magnetic_order": "none"}, "notes_on_the_results": {"notes": ["For the three strongest lines, the sites with at least 15% of the kinetic energy are: Ti (61%) and Zn (33%) in the E line at 64 cm⁻¹; N1 (55%) and N2 (41%) in the E line at 481 cm⁻¹; N1 (75%) and N2 (23%) in the A1 line at 712 cm⁻¹. An element's sites are numbered in the structure's order.", "With a least direct gap of only 1.62 eV in r²SCAN, the Raman strengths are rough, and in our test a gap of 1.2 eV gave ZnO the wrong strongest line. They grow fast as a gap narrows, so any error in the gap shows in them, and a laser of 2.33 eV that is near the real gap, or above it, gives other strengths, by resonance.", "Polar modes are given at their transverse frequencies, with only the Raman area that is scattered within about 15 cm⁻¹ of those. Their longitudinal and oblique waves scatter at other frequencies, up to 742 cm⁻¹, and are left out of the lines, the total and the shares.", "The remaining notes are on the crystal's structure and ground state.", "In a separate calculation of its elastic constants at 0 K, a strain lowered the structure's energy, so it came out mechanically unstable. These values are for it undistorted.", "The crystal lies 44 meV per atom above another structure of this formula, one from the Materials Project in space group Pna2_1."]}, "run_times": {"this_property": ["r²SCAN DFPT Γ-point phonons, permittivity and Born charges with their ground state (4 atoms, 375 k-points, further k-points of its own for the field's response): 26 s on 4 vCPUs (Intel Xeon).", "r²SCAN DFPT Γ-point phonons with their ground state (4 atoms, 1,536 k-points): 11 s on 16 vCPUs (AMD EPYC).", "r²SCAN DFPT Raman tensors and χ⁽²⁾ with their ground state (4 atoms, 320 k-points, 1,008-point k-mesh for the density and further k-points of its own for the field's response): 36 s on 16 vCPUs (AMD EPYC).", "Together these used 14 vCPU-minutes."]}}